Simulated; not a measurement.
{"series": "the O 1s line of O that is bonded to three Al at an interface, from that of the orthorhombic Hf₀.₅Zr₀.₅O₂ there, by the stack", "what_changes": "the stack, and the atom's own place and strain", "about": "These values are gathered from the members' own records, and the series may have further members that aren't given here. A pair of members is compared in the methods that have both. The methods disagree on it if two put it in opposite orders, each by more than any stated margin, and it's otherwise too close to tell if one is within that margin. Signs are counted likewise. A percentage is null where the mean size is within the margin. Agreement between methods doesn't show that they're right.", "quantities": [{"quantity": "its shift, in eV", "methods_and_checks": ["XPS binding energies by ΔSCF in VASP 6.6.1, with plane waves to 420 eV and PAW potentials, in the screened hybrid HSE06, the meta-GGA r²SCAN and the GGA PBEsol, each self-consistent. A binding energy is the total energy with one core electron taken from one atom, less the ground state's, with the atoms held. The valence electrons relax about the hole. The hole is spherical and has no spin, and the other core electrons are frozen, so there are no multiplets, spin–orbit splittings, satellites or widths. The structures were relaxed beforehand in our DFT code's HSE06. The runs have the one k-point (¼, ¼, ¼). The electron leaves the cell, and the hole's periodic images are removed by this study's own solution of Komsa and Pasquarello's model, with the layers' calculated optical permittivities. That leaves a lone hole at its nearest interface, with the thick layer on each side going on for ever, and with any layer of under 8.5 Å between them as it is. No layer has free carriers. Each binding energy is calculated as a difference from the same line in a gas, and put on an absolute scale by the measured O 1s at 539.9 eV in H₂O (as given in Huang, J. Chem. Theory Comput., 20, 7990, 2024). A shift uses no measured value. The valence edge of orthorhombic Hf₀.₅Zr₀.₅O₂ is its bulk's, at the layer's middle in the clean stack, in each functional's own bands, and a crystal's includes spin–orbit coupling. Its distance from this cell's last filled level is our DFT code's, with r²SCAN's for PBEsol. A measurement from the Fermi level is higher by that level's height over the edge. Against measurements, this study's HSE06 values (r²SCAN's at metals) were off on average by 0.32 eV (28.4%) in 55 shifts of atoms at interfaces or defects (with the right sign in 50 of the 51 of 0.3 eV or more), 0.33 eV (12.1%) in 16 shifts between layers (with the right sign in 16 of the 16 of 0.3 eV or more) and 0.42 eV (42% of a typical shift of 1 eV) in 38 lines counted from another element's or from a metal's Fermi level. Our marks are 25% with nine right signs in ten for each of the first two groups, and 0.5 eV for the third. By those, the first misses. Without GeO₂'s values, whose miss led us to change Ge's PAW file, the first group was 0.29 eV (26.6%) off, and the first misses. 49 more measured values have no calculated one. A measured peak's assignment to a bonding is itself often inferred, and some were measured on another shell, as Ga's and Ge's 3d. Of the shifts in the first two groups, O's 12 were 0.50 eV (32.1%) off. As a test of the frozen core, HSE06's shifts between gas molecules were set against all-electron ΔSCF in PySCF: O 1s was, on average over 15 shifts, 0.02 eV (1%) off. Each value is one atom's, in one small model, and atoms of one bonding differ by a few tenths of an eV in a glass. The core is frozen but for the hole."], "members": [{"member": "O223 in a stack of orthorhombic Hf₀.₅Zr₀.₅O₂(100) on amorphous Al₂O₃, 1.3 Å into the amorphous Al₂O₃ from interface 1", "HSE06": 1.03, "r²SCAN": 1.1, "PBEsol": 1.0}, {"member": "O275 in a stack of orthorhombic Hf₀.₅Zr₀.₅O₂(100) on amorphous Al₂O₃, 2.0 Å into the amorphous Al₂O₃ from interface 2", "HSE06": 0.3, "r²SCAN": 0.37, "PBEsol": 0.32}], "agreement": {"margin": 0.1, "all methods": {"on_each_member's_sign": {"agree": 2, "disagree": 0}, "on_each_pair's_order": {"agree": 1, "disagree": 0}}, "r²SCAN against HSE06": {"on_each_member's_sign": {"agree": 2, "disagree": 0}, "on_each_pair's_order": {"agree": 1, "disagree": 0}, "mean_difference": 0.07, "mean_absolute_difference_as_percent_of_the_mean_size": 10.5, "mean_absolute_difference_in_changes_between_members_as_percent_of_their_mean_size": 0.0}, "PBEsol against HSE06": {"on_each_member's_sign": {"agree": 2, "disagree": 0}, "on_each_pair's_order": {"agree": 1, "disagree": 0}, "mean_difference": -0.005, "mean_absolute_difference_as_percent_of_the_mean_size": 3.8, "mean_absolute_difference_in_changes_between_members_as_percent_of_their_mean_size": 6.8}}}]}